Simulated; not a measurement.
{"formula": "Li3Mg5SnAs3", "space_group": "R3m", "property": "effective masses", "method": {"name": "r²SCAN without spin–orbit coupling or phonons, as the bare bands' conductivity masses, averaged over each edge's carriers at 300 K", "program": "The DFT code and BoltzTraP2 26.3.1", "known_error": "In our tests against HSE06 with spin–orbit coupling, r²SCAN's mean masses were 8% off for the electrons of 12 semiconductors and 13% off for the holes of nine, which were mostly too light."}, "notes": ["A carrier's mass is the harmonic mean over directions.", "The distance to the next band is the least at one k-point, among the states within 0.1 eV of the edge.", "Spin–orbit coupling on its heavy atoms can change the masses markedly.", "Spin–orbit coupling splits a degenerate valence top, and can make the holes' density-of-states mass lighter.", "Values are capped at 50 mₑ. A heavier mass is only rough, and the interpolation's noise can make it far too light.", "Coordinates of k are in the reciprocal axes of the conventional cell.", "The remaining notes are on the crystal's structure and ground state.", "With spin–orbit coupling a gap in r²SCAN is usually too narrow, so it needn't be nearer the real one than the gap without."], "caution": "The crystal's structure or ground state is in some doubt; see the notes after the results.", "structure": {"cell": {"a": 4.499, "c": 43.648}, "sites": [["Li", "3a", 0, 0, 0], ["Li", "3a", 0, 0, 0.2526], ["Li", "3a", 0, 0, 0.5055], ["Mg", "3a", 0, 0, 0.1313], ["Mg", "3a", 0, 0, 0.3736], ["Mg", "3a", 0, 0, 0.6255], ["Mg", "3a", 0, 0, 0.7507], ["Mg", "3a", 0, 0, 0.8784], ["Sn", "3a", 0, 0, 0.4397], ["As", "3a", 0, 0, 0.1928], ["As", "3a", 0, 0, 0.687], ["As", "3a", 0, 0, 0.9399]], "relaxed_in": "r²SCAN", "starting_structure": "a calculated one, made by putting other elements into a structure from the Materials Project or the Crystallography Open Database and relaxing it with the learned potential PET-OMat"}, "values": {"electron_mass_mₑ": 0.31, "electron_masses_by_direction_mₑ": {"in the ab plane": 0.32, "along c": 0.29}, "electron_density_of_states_mass_mₑ": 0.67, "effective_density_of_conduction_states_at_300_K_per_cm3": 1.4e+19, "conduction_bottom_at": "zone-boundary point k = (0, 0.5, 1)", "distance_to_the_next_conduction_band_eV": 0.79, "hole_mass_mₑ": 0.47, "hole_masses_by_direction_mₑ": {"in the ab plane": 0.31, "along c": "over 50"}, "hole_density_of_states_mass_mₑ": 1.4, "effective_density_of_valence_states_at_300_K_per_cm3": 4e+19, "valence_top_at": "Γ", "distance_to_the_next_valence_band_eV": 0.0}, "ground_state": {"method": "r²SCAN", "program": "dft", "energy_above_hull_meV_per_atom": 34, "magnetic_order": "none"}, "notes_on_the_results": {"notes": ["Holes, whose edge lies at Γ: 0.31 mₑ in the ab plane and 190 along c, with a harmonic mean of 0.47. Their density-of-states mass, with all bands and valleys, is 1.38 mₑ. Two bands meet at the edge, to within 5 meV.", "The remaining notes are on the crystal's structure and ground state.", "In r²SCAN, a gap as narrow as this crystal's is often half the real one, or less."]}, "run_times": {"this_property": ["r²SCAN single point with band energies, 2 runs (12 atoms, 98 k-points): 13 s (bands at 1 k-point) and 22 s (bands at 30 k-points) on 4 vCPUs (Intel Xeon).", "r²SCAN single point with band energies, 5 runs (12 atoms, 98 k-points): from 19 s (bands at 249 k-points) to 30 s (bands at 320 k-points) on 16 vCPUs (Intel Xeon), summing to 2.0 min.", "BoltzTraP2, band interpolation and Boltzmann transport (12 atoms, 3 bands, 635 irreducible k-points): 14 s on 4 vCPUs (Intel Xeon).", "Together these used 35 vCPU-minutes."]}}